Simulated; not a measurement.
{"material": "amorphous SiO₂/largely crystalline HfO₂ with an oxide layer of 50% Bi and 50% La", "family": "dipole layers between amorphous silica and largely crystalline hafnia", "design": {"dopant": "La", "codopant": "Bi", "share": 50}, "added_cations_1e14_per_cm2": {"Bi": 3.63, "La": 3.63}, "method": "Learned potentials made this structure. NEP89 quenched the two films, and PET-MAD relaxed them, and then, with every mass set to 25 u, melted the middle of the stack at 5000 K, held it at 3200 K for 4.5 ps, cooled it to 1400 K in 9 ps and then to 100 K, and relaxed it. r²SCAN at 500 eV (PAW, Γ point, dipole correction) then relaxed it for up to 12 steps, towards 0.12 eV/Å. Atoms tagged 0 stayed where the potentials put them, and those tagged 2 moved as one body. The undoped stacks' and crystalline oxides' values were calculated beforehand in the DFT code, with the same PAW files. A threshold shift is the vacuum step of a blank, which is the same stack with a layer of HfO₂, less this stack's.", "check_against_measurements": "This method missed its check: for six elements, differences between mean shifts were 0.32 V off, where 0.25 was allowed and predicting no change gives 0.44. That supports a large change's direction, and not its size. The other quantities are unchecked. No measured shift was compared for Bi.", "limits": "There is no silicon channel, gate metal or fixed charge, and the layer was put at the interface by hand. The potentials have no explicit long-range electrostatics. PET-MAD's energies favour large dipoles more than r²SCAN's do, so it probably exaggerates differences between layers. The slab's free faces can set its gap. The melt's height is fixed by an assumed volume for each oxide, which the added thickness mostly repeats.", "note": "This is one small glass. Its step scatters from glass to glass by 0.6 to 1.2 V, depending on the layer, so only the mean of many is a prediction. A state's shares are as the DFT code divides it among the atoms, and another division would give other shares.", "zero_of_the_shifts": "The blank only adds HfO₂ to HfO₂, which should shift nothing, yet its vacuum step lies 0.26 ± 0.05 V from that of the stack with no layer, for an unknown cause. So the zero of these shifts is unsure by about that much, and those from the blank were mostly more negative than the measured ones.", "threshold_shift_of_all_cells_V": {"mean": -0.727, "standard_error": 0.077, "cells": 128, "mean_from_the_stack_with_no_layer": -0.463}, "r2SCAN": {"vacuum_step_hafnia_less_silica_eV": -0.668, "slab_gap_eV": 3.734, "highest_filled_state_shares": {"Si": 0.02, "O": 0.83, "Hf": 0.01, "La": 0.01, "Bi": 0.13}, "lowest_empty_state_shares": {"Si": 0.0, "O": 0.41, "Hf": 0.06, "La": 0.03, "Bi": 0.5}, "threshold_shift_V": -1.415, "largest_force_left_eV_per_angstrom": 0.106, "dopants": {"Bi": {"effective_coordination_number": 3.16, "oxygen_bond_angstrom": 2.133, "share_of_its_oxygens_on_Si": 0.5, "share_of_its_oxygens_on_Hf": 0.33}, "La": {"effective_coordination_number": 5.24, "oxygen_bond_angstrom": 2.423, "share_of_its_oxygens_on_Si": 0.47, "share_of_its_oxygens_on_Hf": 0.53}}, "Si_O_Si_bridges": 41, "oxygens_on_one_Si": 14, "O_O_bonds": 0}, "structure_from_the_learned_potentials": {"cell_angstrom": [10.5, 10.5, 30.0], "elements": "Si Si Si O O Si O Si O O O O O Si O Si O Si O O O Si O O Si O O O O O Si Si Si O Si Si O Si O O O O Si O Si O O O O O Si Si O O O Si Si O O O Si O O Si O O O O O O O O Hf O O O Hf O O O O O O O O O O O Hf Hf O O O O Hf O Hf Hf Hf Hf Hf O O O O Hf O Hf O Hf Hf O O O O Hf O O Hf O Hf Hf Hf O O Hf Hf O Hf Hf O O O O Hf O O O O O O O O O La O Bi O Bi O Bi O O O La O O Bi O O La O O La", "tags": "10000010011110101010001000001111110011000001101000111111111011110110100012221221221222211111122111212121121212221121112221122111221221211122122111111111111111111111", "positions_angstrom": [[4.529, 5.817, 12.038], [4.351, 6.326, 9.002], [2.448, 8.462, 8.153], [2.838, 4.144, 6.313], [7.627, 9.33, 5.455], [5.653, 1.527, 7.903], [5.16, 0.751, 9.228], [7.677, 0.293, 6.15], [6.146, 0.677, 6.583], [4.198, 8.125, 17.064], [5.264, 7.238, 12.42], [3.953, 6.102, 10.546], [2.662, 3.405, 14.661], [7.079, 5.138, 6.256], [8.517, 0.374, 12.314], [1.261, 4.443, 6.563], [2.062, 9.928, 15.311], [0.442, 7.311, 6.504], [4.262, 9.268, 10.89], [1.574, 8.473, 6.77], [0.241, 3.421, 5.762], [9.214, 2.897, 6.078], [8.1, 4.17, 12.452], [8.537, 1.519, 5.419], [8.112, 7.9, 6.086], [5.745, 7.101, 8.844], [7.882, 7.853, 7.706], [10.353, 6.924, 7.955], [9.584, 4.472, 9.658], [7.153, 8.243, 16.057], [0.519, 8.107, 10.691], [9.572, 0.296, 11.091], [6.663, 3.754, 13.126], [0.403, 6.471, 10.308], [7.291, 6.694, 8.696], [4.309, 4.074, 6.992], [3.793, 8.975, 13.517], [7.112, 0.533, 13.154], [3.362, 9.729, 8.501], [4.557, 2.524, 7.304], [8.149, 4.062, 5.694], [8.451, 0.153, 7.568], [8.473, 1.536, 8.436], [9.835, 9.278, 10.547], [3.891, 10.45, 9.84], [7.405, 5.312, 7.847], [1.576, 8.532, 9.545], [3.285, 7.091, 8.068], [7.002, 2.208, 8.506], [9.685, 7.836, 5.651], [4.892, 8.844, 12.335], [8.133, 2.575, 17.154], [7.824, 6.387, 10.169], [5.601, 4.554, 12.071], [0.437, 1.062, 11.469], [3.163, 10.329, 14.196], [1.965, 1.496, 11.763], [8.922, 1.241, 9.93], [2.425, 0.686, 13.053], [4.376, 4.826, 8.426], [2.201, 4.152, 13.324], [6.352, 4.311, 14.594], [2.11, 3.092, 12.051], [0.063, 5.568, 8.987], [0.984, 4.418, 8.183], [2.882, 1.032, 10.494], [4.206, 4.988, 17.019], [9.368, 2.627, 7.676], [6.12, 9.887, 12.508], [7.318, 6.586, 5.521], [1.026, 5.926, 5.925], [5.529, 4.662, 6.066], [1.395, 9.912, 20.495], [3.814, 6.428, 22.758], [6.301, 1.182, 24.517], [3.814, 9.927, 22.76], [6.556, 2.881, 20.464], [6.343, 6.428, 22.561], [1.096, 6.424, 22.582], [7.751, 4.644, 20.514], [6.3, 4.679, 24.515], [3.502, 1.174, 24.578], [5.221, 1.2, 20.887], [8.741, 8.176, 24.581], [1.056, 4.674, 24.538], [6.301, 8.184, 24.511], [9.07, 2.921, 22.766], [9.324, 1.452, 17.143], [6.664, 9.884, 20.445], [4.009, 8.236, 19.187], [5.232, 8.239, 20.887], [10.455, 4.694, 20.916], [5.223, 4.628, 20.896], [6.343, 9.935, 22.557], [2.353, 6.425, 24.161], [6.531, 2.1, 12.995], [1.307, 6.443, 20.433], [9.232, 4.67, 19.128], [10.188, 1.173, 23.061], [9.228, 1.094, 19.322], [7.594, 9.926, 24.145], [10.456, 6.309, 18.932], [1.097, 9.926, 22.58], [5.297, 9.967, 18.911], [2.7, 2.982, 18.886], [2.352, 2.923, 24.161], [9.799, 8.338, 17.072], [10.185, 4.672, 23.063], [7.752, 8.111, 20.56], [7.594, 6.426, 24.148], [2.352, 9.925, 24.162], [9.07, 9.924, 22.764], [10.464, 8.2, 20.783], [2.462, 1.202, 20.674], [6.345, 2.924, 22.558], [1.356, 2.987, 20.472], [7.38, 0.119, 14.669], [7.74, 1.147, 20.75], [7.593, 2.922, 24.147], [3.501, 8.175, 24.577], [4.932, 4.677, 23.042], [3.986, 4.672, 19.18], [6.641, 6.42, 20.422], [1.098, 2.919, 22.579], [3.816, 2.926, 22.762], [9.239, 8.145, 18.987], [3.925, 1.259, 19.225], [2.501, 4.778, 20.616], [4.931, 8.179, 23.039], [4.933, 1.177, 23.041], [10.444, 2.933, 19.042], [1.057, 8.176, 24.538], [8.74, 4.672, 24.579], [7.957, 6.412, 18.627], [10.186, 8.175, 23.063], [7.9, 2.709, 18.83], [10.472, 1.148, 20.957], [0.143, 10.096, 18.905], [1.057, 1.177, 24.538], [8.743, 1.172, 24.58], [4.439, 0.645, 14.757], [9.071, 6.425, 22.769], [3.5, 4.677, 24.576], [2.516, 8.131, 20.631], [5.805, 10.132, 16.437], [0.661, 7.924, 12.288], [9.014, 8.796, 15.202], [2.722, 9.941, 18.87], [2.913, 6.587, 16.547], [5.216, 2.97, 18.932], [7.671, 4.231, 10.326], [8.054, 9.924, 18.863], [6.747, 2.098, 16.526], [0.792, 4.897, 13.573], [4.57, 2.902, 15.796], [5.2, 6.446, 19.056], [3.306, 5.356, 12.981], [9.862, 6.116, 12.734], [3.73, 1.178, 17.209], [8.923, 6.686, 14.624], [1.416, 0.56, 17.055], [2.658, 6.493, 18.673], [8.626, 4.15, 17.008], [7.268, 5.968, 16.208]]}, "structure_after_r2SCAN": {"cell_angstrom": [10.5, 10.5, 30.0], "elements": "Si Si Si O O Si O Si O O O O O Si O Si O Si O O O Si O O Si O O O O O Si Si Si O Si Si O Si O O O O Si O Si O O O O O Si Si O O O Si Si O O O Si O O Si O O O O O O O O Hf O O O Hf O O O O O O O O O O O Hf Hf O O O O Hf O Hf Hf Hf Hf Hf O O O O Hf O Hf O Hf Hf O O O O Hf O O Hf O Hf Hf Hf O O Hf Hf O Hf Hf O O O O Hf O O O O O O O O O La O Bi O Bi O Bi O O O La O O Bi O O La O O La", "tags": "10000010011110101010001000001111110011000001101000111111111011110110100012221221221222211111122111212121121212221121112221122111221221211122122111111111111111111111", "positions_angstrom": [[4.635, 5.875, 12.038], [4.351, 6.326, 9.002], [2.448, 8.462, 8.153], [2.838, 4.144, 6.313], [7.627, 9.33, 5.455], [5.653, 1.527, 7.903], [5.179, 0.735, 9.216], [7.677, 0.293, 6.15], [6.146, 0.677, 6.583], [4.479, 8.318, 17.107], [5.36, 7.308, 12.386], [4.005, 6.107, 10.558], [2.939, 3.406, 14.661], [7.079, 5.138, 6.256], [8.581, 0.474, 12.289], [1.261, 4.443, 6.563], [2.218, 10.046, 15.318], [0.442, 7.311, 6.504], [4.305, 9.313, 10.906], [1.574, 8.473, 6.77], [0.241, 3.421, 5.762], [9.214, 2.897, 6.078], [8.225, 4.194, 12.448], [8.537, 1.519, 5.419], [8.112, 7.9, 6.086], [5.745, 7.101, 8.844], [7.882, 7.853, 7.706], [10.353, 6.924, 7.955], [9.596, 4.492, 9.641], [7.417, 8.342, 16.082], [0.563, 8.114, 10.719], [9.662, 0.357, 11.102], [6.793, 3.83, 13.152], [0.413, 6.488, 10.316], [7.291, 6.694, 8.696], [4.309, 4.074, 6.992], [3.932, 9.034, 13.556], [7.201, 0.609, 13.159], [3.362, 9.729, 8.501], [4.557, 2.524, 7.304], [8.149, 4.062, 5.694], [8.451, 0.153, 7.568], [8.473, 1.536, 8.436], [9.916, 9.32, 10.61], [3.901, 10.459, 9.836], [7.405, 5.312, 7.847], [1.594, 8.526, 9.547], [3.285, 7.091, 8.068], [7.002, 2.208, 8.506], [9.685, 7.836, 5.651], [4.984, 8.914, 12.335], [8.438, 2.731, 17.189], [7.84, 6.401, 10.163], [5.736, 4.637, 12.089], [0.521, 1.112, 11.534], [3.346, 10.418, 14.218], [2.063, 1.546, 11.78], [9.016, 1.26, 9.903], [2.627, 0.742, 13.033], [4.376, 4.826, 8.426], [2.387, 4.169, 13.374], [6.545, 4.437, 14.609], [2.22, 3.14, 12.079], [0.08, 5.585, 8.995], [0.984, 4.418, 8.183], [2.908, 1.069, 10.464], [4.543, 5.168, 17.042], [9.368, 2.627, 7.676], [6.203, 9.972, 12.496], [7.318, 6.586, 5.521], [1.026, 5.926, 5.925], [5.529, 4.662, 6.066], [1.718, 10.089, 20.543], [4.165, 6.62, 22.802], [6.652, 1.374, 24.561], [4.165, 10.119, 22.803], [6.88, 3.065, 20.499], [6.695, 6.62, 22.604], [1.448, 6.616, 22.625], [8.086, 4.819, 20.537], [6.652, 4.871, 24.558], [3.853, 1.366, 24.622], [5.554, 1.385, 20.92], [9.092, 8.368, 24.624], [1.407, 4.866, 24.581], [6.652, 8.376, 24.554], [9.422, 3.113, 22.809], [9.645, 1.623, 17.189], [6.988, 10.077, 20.486], [4.326, 8.419, 19.248], [5.573, 8.426, 20.928], [10.789, 4.895, 20.948], [5.563, 4.82, 20.932], [6.694, 10.127, 22.6], [2.704, 6.617, 24.204], [6.612, 2.182, 13.036], [1.632, 6.629, 20.478], [9.562, 4.87, 19.158], [10.54, 1.365, 23.104], [9.543, 1.279, 19.382], [7.945, 10.118, 24.189], [10.78, 6.509, 18.964], [1.449, 10.118, 22.623], [5.608, 10.146, 18.957], [3.021, 3.177, 18.931], [2.704, 3.116, 24.204], [10.05, 8.549, 17.087], [10.537, 4.865, 23.107], [8.09, 8.295, 20.592], [7.945, 6.618, 24.191], [2.704, 10.117, 24.205], [9.422, 10.116, 22.807], [10.8, 8.387, 20.83], [2.79, 1.392, 20.713], [6.697, 3.116, 22.601], [1.682, 3.179, 20.508], [7.546, 0.18, 14.651], [8.076, 1.34, 20.814], [7.945, 3.114, 24.19], [3.852, 8.367, 24.62], [5.283, 4.87, 23.085], [4.314, 4.855, 19.232], [6.973, 6.603, 20.457], [1.449, 3.111, 22.622], [4.168, 3.118, 22.805], [9.56, 8.341, 19.026], [4.237, 1.436, 19.27], [2.838, 4.972, 20.664], [5.282, 8.371, 23.083], [5.285, 1.369, 23.084], [10.753, 3.124, 19.092], [1.408, 8.368, 24.581], [9.091, 4.864, 24.622], [8.273, 6.593, 18.663], [10.538, 8.367, 23.106], [8.194, 2.852, 18.858], [10.809, 1.336, 20.996], [0.442, 10.256, 18.961], [1.409, 1.369, 24.581], [9.095, 1.364, 24.623], [4.629, 0.701, 14.797], [9.422, 6.617, 22.812], [3.851, 4.869, 24.619], [2.854, 8.305, 20.692], [6.062, 10.242, 16.475], [0.764, 7.916, 12.307], [9.268, 8.886, 15.196], [3.037, 10.113, 18.936], [3.22, 6.758, 16.587], [5.534, 3.16, 18.964], [7.713, 4.255, 10.355], [8.363, 10.117, 18.918], [7.064, 2.253, 16.537], [0.988, 4.898, 13.72], [4.83, 3.024, 15.86], [5.528, 6.633, 19.093], [3.438, 5.407, 13.003], [10.059, 6.088, 12.841], [4.008, 1.332, 17.256], [9.178, 6.758, 14.688], [1.667, 0.696, 17.084], [2.976, 6.676, 18.711], [8.918, 4.313, 17.05], [7.464, 6.086, 16.3]]}, "run_times": ["melt and quench of 2 cells with the learned potential PET-MAD, 64 runs (164 atoms): 2,328 to 7,603 s each on 4 vCPUs (AMD EPYC, Intel Xeon).", "r²SCAN relaxation, 128 runs (164 atoms): 131 to 1,027 s each on 16 vCPUs (AMD EPYC, Intel Xeon).", "HSE06 single point, 4 runs (164 atoms): 417 to 1,067 s each on 16 vCPUs (AMD EPYC, Intel Xeon)."]}